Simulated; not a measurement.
{"formula": "Pd7InTe2", "space_group": "I4/mmm", "property": "optical response and colour of a metal", "method": {"name": "r²SCAN", "program": "dft", "known_error": "In our tests on 21 metals, its reflectance near 633 nm missed the measured one by 4 percentage points in the median, but by 19 to 28 in copper, TiN and AuAl₂, and in an earlier test by 38 in VN."}, "notes": ["The spectrum is that of independent particles, without local fields or spin–orbit coupling. The free electrons' damping isn't calculated, but taken as 0.1 eV. The transitions between bands are smeared by 0.1 eV, and their lifetimes, which would smooth peaks and dips, are left out.", "A reflectance is a flat surface's at normal incidence, and the colour is that of its mirror reflection in daylight. They and ε are means over polarisations. The film is free-standing and has that mean ε, and the sunlight is AM1.5G. The sphere is far smaller than the wavelength, and a value for a range is a mean over photon energy.", "The lowest plasmon is taken as the first energy at which ε₁ rises through zero with an ε₂ under 2, or under 5 if that zero is sharp."], "structure": {"cell": {"a": 4.082, "c": 21.928}, "sites": [["Pd", "2a", 0, 0, 0], ["Pd", "4d", 0, 0.5, 0.25], ["Pd", "8g", 0, 0.5, 0.0888], ["In", "2b", 0, 0, 0.5], ["Te", "4e", 0, 0, 0.1679]], "relaxed_in": "r²SCAN", "starting_structure": "a calculated one from the Alexandria database"}, "values": {"unscreened_plasma_energy_of_free_electrons_eV": 3.38, "polarisation_of_plasmon_and_onset": "none, as they are those of the mean ε", "lowest_plasmon_eV": null, "interband_onset_eV": null, "reflectance_percent": {"450 nm": 52, "550 nm": 59, "633 nm": 66, "650 nm": 67}, "permittivity_at_633_nm": {"ε1": -11, "ε2": 18}, "interband_ε2": {"0.5 eV": 43, "0.75 eV": 66, "1 eV": 54, "1.25 eV": 38, "1.5 eV": 32, "2 eV": 16, "3 eV": 8.5, "5 eV": 5.4}, "plasmonic_quality_−ε1/ε2_at_633_nm": 0.63, "colour_CIELAB": {"L*": 82, "a*": 2, "b*": 7, "C*": 7}, "sunlight_absorbed_by_an_opaque_piece_percent": 37, "daylight_through_a_10_nm_film_percent": 29, "width_of_hyperbolic_range_eV": 0.0, "absorption_of_a_small_sphere_in_water_um2_per_um3": {"400 to 700 nm": 21, "700 to 1350 nm": 4.1}, "mean_interband_ε2_from_800_to_2500_nm": 48}, "ground_state": {"method": "r²SCAN", "program": "dft", "energy_above_hull_meV_per_atom": 35, "magnetic_order": "none"}, "notes_on_the_results": {"notes": ["The free electrons' plasma energy is 3.38 eV (3.3 across c and 3.5 along c). The mean ε₁ first rises through zero at 0.45 eV, but with an ε₂ of 52 that is too damped to count as a plasmon. The mean ε has no plasmon up to 24 eV.", "Up to 8 eV, the mean ε₂ of the transitions between bands has a local peak of 66 at 0.8 eV. It is already over 1 at 0.3 eV, the lowest energy that is looked at, so no onset is given.", "At 633 nm, depending on the polarisation, it reflects 64% across c and 71% along c, a contrast of 8 points by the unrounded values.", "The absorption of a small sphere of it in water has no strong, clear peak between 0.5 and 5 eV, but rises to 71 μm² per μm³ by 5 eV. The sphere's plasmon needs ε₁ near −3.5 and a small ε₂.", "From 4.11 eV to 5.52 eV, ε₁ is negative for one polarisation and positive for another, and that is the widest of several such stretches. But to count as hyperbolic it has to be larger in size than ε₂ in both, and no such range is 0.05 eV wide. Within that stretch it comes nearest at 4.68 eV, where ε is 0.99 + 5.6i across c and −1.9 + 5.7i along c."]}, "run_times": {"this_property": ["r²SCAN single point with independent-particle optics (10 atoms, 324 k-points, 162-point k-mesh for the optics, 177 bands, k·p interpolation between the k-points): 3.2 min on 4 vCPUs (Intel Xeon)."]}}